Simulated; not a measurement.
{"formula": "SrCdGeS4", "space_group": "Ama2", "property": "Bader charges", "method": {"name": "r²SCAN+rVV10, with Bader's analysis of the density", "program": "our DFT code", "known_error": "In our tests on over 100 crystals, our DFT code's and VASP's mean charges of an element differed by 0.01 e in the median, and by about 0.3 e at most, in perchlorates, where our DFT code's match a calculation with all the electrons."}, "notes": ["A Bader charge is not an oxidation state: in a salt it's usually smaller, and in an alloy it also counts how the atoms share the space.", "Our own script averages the atoms' charges, and gives any maximum of the density on a bond between two like atoms of a non-metal or metalloid to those atoms.", "The remaining notes are on the crystal's structure and ground state.", "The gap in r²SCAN+rVV10 is typically 20 to 30% too narrow, by our tests."], "values": {"mean_charges_e": {"Sr": 1.58, "Cd": 0.95, "Ge": 1.43, "S": -0.99}, "mean_basin_volumes_Å3": {"Sr": 19.1, "Cd": 19.6, "Ge": 12.3, "S": 29.5}}, "structure": {"cell": {"a": 10.325, "b": 10.21, "c": 6.448}, "sites": [["Sr", "4a", 0, 0, 0], ["Cd", "4b", 0.25, 0.1689, 0.4446], ["Ge", "4b", 0.25, 0.2831, 0.9886], ["S", "4b", 0.25, 0.0956, 0.8079], ["S", "4b", 0.25, 0.4381, 0.7539], ["S", "8c", 0.0788, 0.272, 0.1982]], "relaxed_in": "r²SCAN+rVV10", "starting_structure": "a calculated one, made by putting other elements into a structure from the Materials Project or the Crystallography Open Database and relaxing it with the learned potential PET-OMat"}, "ground_state": {"method": "r²SCAN+rVV10", "program": "our DFT code", "energy_above_hull_meV_per_atom": 0, "magnetic_order": "none"}, "run_times": {"this_property": ["Our DFT code, r²SCAN+rVV10 single point with Bader charges (14 atoms, 108 k-points): 89 s on 4 vCPUs (Intel Xeon)."]}}